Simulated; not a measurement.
{"formula": "BaSr2CaNi", "space_group": "P4/mmm", "property": "magnetic moments under pressure", "method": {"name": "r²SCAN, from cells of slightly less and more volume with the shape and atoms relaxed, at 0 K", "program": "dft", "known_error": "In our tests of r²SCAN on three strongly magnetic metals, the net moment's fall with pressure was within 12% of the measured one in two of them, but three times too small in YFe₂, and in 29 crystals whose d ln m/d ln V was 1 or more, another meta-GGA found no magnetic order in half, and typically differed by a factor of two in the rest."}, "notes": ["The remaining notes are on the crystal's structure and ground state.", "r²SCAN can give a metal moments that are too large, or that the real one lacks, and can choose the wrong order."], "values": {"log_moment_slope_with_log_volume": 0.85, "hydrostatic_bulk_modulus_GPa": 18.8}, "structure": {"cell": {"a": 6.035, "c": 5.836}, "sites": [["Ba", "1a", 0, 0, 0], ["Sr", "2e", 0, 0.5, 0.5], ["Ca", "1c", 0.5, 0.5, 0], ["Ni", "1d", 0.5, 0.5, 0.5]], "relaxed_in": "r²SCAN", "starting_structure": "a calculated one from the Alexandria database"}, "ground_state": {"method": "r²SCAN", "program": "dft", "energy_above_hull_meV_per_atom": 93, "magnetic_order": "ferromagnetic"}, "notes_on_the_results": {"notes": ["With 2% less and more volume (steps of 0.02 in ln V), and the shape and atoms relaxed, in the same magnetic order, the pressure changes by +0.39 and −0.36 GPa, which is a bulk modulus of 18.8 GPa. Each 1% of volume changes a by 0.33% and c by 0.33%.", "The integral of the spin density's size, which is 0.43 μB per atom, changes by −1.78% when squeezed and by +1.63% when stretched, so d ln m/d ln V is 0.85. The net moment changes by +0.007 and −0.007 μB per formula unit."]}, "run_times": {"this_property": ["r²SCAN relaxation in a fixed cell, 5 runs (5 atoms, 384 k-points, spin-polarised, 1 step): 12 to 25 s each on 16 vCPUs (Intel Xeon), summing to 83 s."]}}